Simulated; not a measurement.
{"formula": "NiSe2", "space_group": "Pa-3", "property": "relaxed structure and ground state", "method": {"name": "PBEsol", "program": "dft", "in_general": "The crystal is relaxed with density functional theory in a plane-wave PAW code, using PBEsol, a GGA functional, with spin. DFT starts from a learned potential's guess (PET-MAD or PET-OMat) where that lies near the starting structure, and from the starting structure too where the guess goes far. A few collinear magnetic orders are tried wherever a moment survives, and the relaxation keeps the starting symmetry unless such an order lowers it. All this is at 0 K, for perfectly ordered crystals, without zero-point energy, spin–orbit coupling, a Hubbard U or long-range dispersion forces."}, "structure": {"cell": {"a": 5.826}, "sites": [["Ni", "4a", 0, 0, 0], ["Se", "8c", 0.3725, 0.3725, 0.3725]], "relaxed_in": "PBEsol", "starting_structure": "a measured one from the Crystallography Open Database", "before_relaxation": {"space_group": "Pa-3", "cell": {"a": 5.961}, "sites": [["Ni", "4a", 0, 0, 0], ["Se", "8c", 0.38, 0.38, 0.38]]}}, "values": {"volume_Å3_per_atom": 16.48, "density_g_per_cm3": 7.28, "formation_energy_eV_per_atom": -0.305, "band_gap_eV": 0.0, "magnetic_order": "none"}, "measured": ["Measured at an unlisted temperature: a = 5.961 Å (Adachi et al., Journal of the Physical Society of Japan 26, 631, 1969; COD 1537617). The relaxed volume is 6.6% smaller. In the measured cell, the relaxed fractional coordinates put every atom within 0.08 Å of its measured place. One Se atom's nearest Se in the measured crystal lies at 2.48 Å, and in the relaxed one those two lie 2.57 Å apart. Either the calculation or the measurement may be at fault, since published coordinates are often much less sure than the cell."], "notes_on_the_results": {"notes": ["Relaxed NiSe₂: space group Pa-3, 12 atoms in the primitive cell, 16.48 Å³ per atom, 7.28 g/cm³", "Neighbours: Ni has 6 Se at 2.41 Å [NiSe₆ octahedron, angles 85 to 95°]. Se has 3 Ni at 2.41 Å and 1 Se at 2.57 Å.", "Formation energy: −0.305 eV per atom, from ferromagnetic fcc Ni (space group Fm-3m) and trigonal Se (space group P3_121).", "Magnetism: no moments. No lower state came from starting with parallel or opposed spins.", "Band gap (PBEsol): none, so it is a metal. The density of states at the Fermi level, averaged over about 0.1 eV, is 0.48 per eV per atom."]}, "run_times": {"this_calculation": ["PBEsol single point, 7 runs (12 atoms): from 4 s (250 k-points, light settings) to 22 s (250 k-points, spin-polarised, light settings) on 4 vCPUs (AMD EPYC), summing to 78 s.", "PBEsol single point, 4 runs (spin-polarised, light settings): from 16 s (12 atoms, 250 k-points) to 32 s (24 atoms, 5×5×5 k-mesh) on 16 vCPUs, summing to 1.8 min.", "PBEsol relaxation (12 atoms, 250 k-points, 7 steps): 76 s on 4 vCPUs (Intel Xeon).", "PBEsol single point with band energies (12 atoms, 250 k-points, bands at 69 k-points): 17 s on 4 vCPUs (AMD EPYC).", "Together these used 40 vCPU-minutes."]}}